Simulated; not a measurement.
{"formula": "NaTiSe2", "space_group": "R-3m", "property": "relaxed structure and formation energy", "method": {"name": "r²SCAN", "program": "dft", "known_error": "On compounds other than oxides and halides in our tests, it missed measured formation enthalpies by 0.06 eV per atom and volumes by 1.6% on average. Its competing phases and elements may have used one too. Put on one zero, their energies agreed within 0.13 meV per atom in nine of ten, but about one magnetic run in fifty ended in another state."}, "notes": ["A learned potential took the relaxation's first steps, and DFT finished it. No distortion of lower symmetry was looked for, except any that an order of spins or orbitals brings, so the crystal may be unstable against one.", "The hull is built from a list of measured and predicted phases of these elements, in the same method. Most of those were relaxed by a learned potential and then loosely by DFT, which in a few left the potential's cell as it was.", "In our tests the cohesive energies of 22 transition metals missed by 0.4 eV per atom on average, and a compound carries its elements' errors in proportion.", "The states at the Fermi level are averaged over about 0.1 eV.", "The formation energy is relative to bcc Na, ω-Ti (lower in r²SCAN than its usual form) and trigonal Se.", "Without a U, r²SCAN can turn an insulating sulfide or selenide with moments into a metal, as r²SCAN did GaV₄S₈ in our tests, though most such metals had no gap in HSE06 either.", "r²SCAN can give a metal moments that are too large, or that the real one lacks, and can choose the wrong order."], "caution": "Some of these results are doubtful; see the notes after them.", "values": {"formation_energy_eV_per_atom": -1.397, "energy_above_hull_meV_per_atom": 0, "cohesive_energy_eV_per_atom": 4.1, "band_gap_eV": 0.0, "states_at_fermi_level_per_eV_per_atom": 0.29, "unenhanced_sommerfeld_coefficient_mJ_per_K2_per_mol_of_atoms": 0.68, "density_g_per_cm3": 4.48, "volume_Å3_per_atom": 21.21, "magnetic_order": "antiferromagnetic", "kind_of_order_is_decided_in_this_method": false, "net_moment_μB_per_formula_unit": 0.0, "dimensions_of_bonding": 3, "is_polar": false, "nearest_neighbours_Å": {"Ti–Se": 2.63, "Na–Se": 2.94}, "neighbours": {"Na": "6 Se at 2.94 Å [NaSe₆ octahedron, angles 80 to 100°]", "Ti": "6 Se at 2.63 Å [TiSe₆ octahedron]", "Se": "3 Ti at 2.63 Å and 3 Na at 2.94 Å"}, "shortest_distances_of_other_pairs_Å": {"Na–Na": 3.77, "Ti–Ti": 3.77}, "lowest_mixture_of_other_formulas": [{"formula": "Na4TiSe4", "space_group": "C2/c", "share_of_atoms": 0.474, "formation_energy_eV_per_atom": -1.349, "structure_is_from": "the Materials Project"}, {"formula": "NaTi12Se16", "space_group": "P-1", "share_of_atoms": 0.382, "formation_energy_eV_per_atom": -1.369, "structure_is_by_analogy": true}, {"formula": "Na2Ti3Se6", "space_group": "C2/m", "share_of_atoms": 0.145, "formation_energy_eV_per_atom": -1.391, "structure_is_from": "Alexandria"}], "energy_above_that_mixture_meV_per_atom": -34}, "structure": {"cell": {"a": 3.766, "c": 20.724}, "sites": [["Na", "3a", 0, 0, 0], ["Ti", "3b", 0, 0, 0.5], ["Se", "6c", 0, 0, 0.2381]], "relaxed_in": "r²SCAN", "before_relaxation": {"source": "a calculated one from the Materials Cloud three-dimensional crystals database, as copied in the data set Massive Atomic Diversity", "space_group": "R-3m", "cell": {"a": 3.644, "c": 21.158}, "sites": [["Na", "3a", 0, 0, 0], ["Ti", "3b", 0, 0, 0.5], ["Se", "6c", 0, 0, 0.2378]]}}, "notes_on_the_results": {"notes": ["Another structure of this formula, one built by analogy with a form of LiTiSe₂, in space group P-3m1, lies 5 meV per atom above the crystal, which counts as a tie, and has nearly the same volume.", "The relaxed crystal is itself among the listed phases, one built by analogy with a form of NaTiS₂.", "The magnetic order is undecided, since the lowest states are too close to rank with confidence.", "The Ti ions lie on a symmetry axis and, by a rough count from the net moment, may have their d level partly filled, and no run started from a Jahn–Teller distortion that alternates from ion to ion. So r²SCAN could have missed a gap that needs such a distortion, or an order of the orbitals or charges.", "Its electrons could fill whole bands, but these overlap the next by at least 0.82 eV."]}, "run_times": {"relaxation_and_ground_state": ["r²SCAN single point, 7 runs: from 6 s (4 atoms, 578 k-points, light settings) to 12 s (4 atoms, 1,024 k-points, spin-polarised, light settings) on 4 vCPUs (AMD EPYC), summing to 62 s.", "r²SCAN single point, 6 runs (spin-polarised): from 6 s (16 atoms, 196 k-points, light settings) to 18 s (16 atoms, 256 k-points, light settings) on 16 vCPUs (AMD EPYC), summing to 73 s.", "r²SCAN relaxation (4 atoms, 500 k-points, spin-polarised, 5 steps): 15 s on 4 vCPUs (AMD EPYC).", "r²SCAN relaxation, 2 runs (4 atoms, spin-polarised, 4 steps): 15 s (3,136 k-points) and 17 s (2,916 k-points) on 16 vCPUs (AMD EPYC).", "r²SCAN single point with band energies (8 atoms, 1,568 k-points, bands at 160 k-points, spin-polarised): 19 s on 16 vCPUs (AMD EPYC).", "Together these used 38 vCPU-minutes."]}}